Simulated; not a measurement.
{"formula": "USn2S4", "space_group": "Pbam", "property": "magnetic ordering temperature, exchange couplings and magnons", "method": {"name": "r²SCAN+rVV10 fit to collinear orders' energies, with a classical Monte Carlo", "program": "The DFT code and UppASD 6.0.2", "known_error": "Our tests had too few crystals with such spins to give its error."}, "notes": ["These values belong to the calculated collinear order, which may well not be the real one, and another order would have others.", "The couplings are from the energies of collinear orders, with the relaxed crystal held. 11 runs were made, in cells of up to 28 atoms. The k-meshes have 24 to 48 points.", "The Curie–Weiss temperature is much rougher than an ordering temperature, and can have the wrong sign where couplings compete.", "With the same couplings, quantum spins S would have mean-field and Curie–Weiss temperatures (S + 1)/S times as large as these classical ones.", "The remaining notes are on the crystal's structure and ground state.", "A partly filled 5f shell has several states in r²SCAN, and a calculation can end in one that is up to 0.1 eV per atom above the lowest, with another gap and another ranking of the magnetic orders.", "The ground state's moments on uranium are the spins alone, without the orbital moments that spin–orbit coupling brings. The real moments on uranium, and their order, may be quite different, or they may vanish.", "r²SCAN puts the filled 5f levels of uranium too high and the empty ones too low, so the real gap may be much wider than r²SCAN's.", "r²SCAN+rVV10 can choose the wrong magnetic order, or give one to a crystal that really has none."], "caution": "Some of these results are doubtful; see the notes after them.", "values": {"curie_temperature_K": null}, "structure": {"cell": {"a": 8.064, "b": 12.213, "c": 4.078}, "sites": [["U", "2a", 0, 0, 0], ["Sn", "4h", 0.0669, 0.2686, 0.5], ["S", "4g", 0.1302, 0.7978, 0], ["S", "4h", 0.1958, 0.072, 0.5]], "relaxed_in": "r²SCAN+rVV10", "starting_structure": "a calculated one from the Alexandria database"}, "ground_state": {"method": "r²SCAN+rVV10", "program": "dft", "energy_above_hull_meV_per_atom": 60, "magnetic_order": "ferromagnetic", "kind_of_order_is_decided_in_this_method": false}, "notes_on_the_results": {"notes": ["Because of the f moments of U, none of the figures below is given as a value.", "They are fitted to E = −Σ J e·e over pairs of unit vectors, so a positive J favours parallel spins. There are 3 couplings, out to 8.1 Å, which take in those of longer bonds. Of the couplings, 1 is too small to tell from none, and taken as none. The model lacks a coupling between spins two steps apart along a row of neighbours, at 8.2 Å, which no order in a merely doubled cell can show. The fit misses the energies by 0.03 meV per spin, where those energies span 15 meV per spin. The spins are U 2.0 μB, by the orders' net moments. Spin–orbit coupling is left out, and the functional describes the f moments of U badly, so what follows may be far from the truth.", "The chief couplings in meV, each with the first atom's number of such neighbours: U–U +7.41 (2 at 4.08 Å), +0.07 (4 at 7.32 Å).", "All of one atom's couplings add up to: U +15.1 meV.", "In the model this order is stable against every small turn, so no spiral, canting or other order lies lower. But the coupling that the model lacks, two steps along a row, can turn such an order into a spiral, and usually lowers the ordering temperature. So a spiral isn't ruled out for the crystal.", "In a classical Monte Carlo (UppASD) it orders at 11 K, against 58 K in mean field. The Curie–Weiss temperature is +58 K for these classical spins.", "Magnons, by UppASD's linear spin-wave theory without anisotropy: their band is 30 meV wide, and the stiffness D of ħω = Dq² is 12 meV Å², the geometric mean of three principal values that run from 2.4 to 120. That is an exchange stiffness A of 0.05 pJ/m.", "The remaining notes are on the crystal's structure and ground state.", "The crystal's relaxation moved far from the starting structure.", "The magnetic order is undecided, since the lowest states are too close to rank with confidence."]}, "run_times": {"this_property": ["r²SCAN+rVV10 single point, 10 runs (spin-polarised): from 9 s to 32 s (both of those: 28 atoms, 24 k-points) on 16 vCPUs, summing to 4.3 min.", "r²SCAN+rVV10 single point (14 atoms, 48 k-points, spin-polarised): 46 s on 4 vCPUs (Intel Xeon).", "UppASD, classical Heisenberg Monte Carlo temperature scan with the model's ground state and spin waves (2 spins and 6 couplings per cell, supercells of some thousands of spins): 16 s on 16 vCPUs (Intel Xeon).", "Together these used 76 vCPU-minutes."]}}